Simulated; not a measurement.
{"material": "amorphous In₇₄Al₁₃Hf₁₃ oxide", "nominal_atomic_percent": {"Al": 5.07, "Hf": 5.07, "In": 28.85, "O": 61.01}, "how_its_cells_were_made": "The learned potential PET-MAD-S 1.6 cooled 6 melts of about 100 atoms (starting temperature 3200 to 3800 K) at 71 to 250 K/ps, with its pressure corrected to DFT's, to 45% of their starting temperature, and then to 300 K in a few ps. VASP, in r²SCAN+rVV10 without spin, then relaxed each glass's atoms and volume at 0 K. Springs kept the hot anions from pairing. So fast a quench leaves more disorder than a real glass has, and the composition may really crystallise or unmix.", "cell": "Number 6 of 6. One cell's values scatter about the glass's.", "atoms_in_the_cell": {"Al": 5, "Hf": 5, "In": 29, "O": 61}, "structure": {"method": "A learned potential's quench, last relaxed in r²SCAN+rVV10 by our DFT code.", "cubic_cell_side_angstrom": 10.937, "positions_angstrom": {"Al": [[7.7, 10.69, 6.61], [10.28, 6.43, 5.5], [7.58, 3.49, 2.11], [1.29, 9.01, 5.24], [4.64, 0.83, 8.45]], "Hf": [[10.25, 2.32, 1.94], [4.91, 10.53, 4.97], [3.75, 9.51, 0.24], [10.29, 0.1, 9.95], [6.96, 6.05, 10.47]], "In": [[3.54, 1.64, 2.34], [10.67, 0.56, 5.23], [4.9, 4.12, 7.58], [1.98, 2.64, 9.66], [10.14, 4.49, 10.16], [3.03, 7.22, 2.74], [1.06, 7.37, 10.64], [9.05, 8.3, 0.68], [10.27, 5.96, 2.36], [7.54, 1.69, 8.91], [0.06, 3.77, 4.71], [3.93, 6.53, 9.64], [7.83, 2.38, 5.33], [7.98, 4.84, 7.3], [9.23, 9.02, 3.84], [1.48, 5.82, 7.69], [10.47, 2.43, 7.7], [6.78, 9.35, 9.34], [6.98, 7.54, 6.03], [6.8, 0.24, 1.57], [0.86, 9.92, 1.84], [5.01, 4.39, 4.11], [2.89, 1.86, 6.09], [6.3, 8.17, 2.49], [2.09, 4.28, 1.49], [5.14, 3.21, 0.17], [3.73, 7.3, 5.9], [2.04, 9.89, 8.08], [9.62, 8.11, 8.1]], "O": [[9.37, 3.64, 6.33], [5.28, 4.84, 9.65], [9.69, 5.42, 4.22], [7.57, 7.73, 4.11], [2.36, 5.6, 10.65], [3.54, 10.73, 9.43], [3.86, 3.8, 2.52], [3.54, 2.46, 8.18], [5.77, 7.45, 9.52], [5.52, 1.81, 1.73], [9.25, 4.12, 1.82], [10.78, 0.66, 0.96], [3.54, 5.88, 7.61], [6.57, 0.61, 5.42], [0.85, 2.29, 6.02], [8.28, 5.01, 9.35], [10.69, 8.08, 5.28], [2.81, 10.85, 1.4], [9.43, 2.36, 9.58], [10.82, 9.26, 10.9], [10.28, 6.27, 0.33], [4.56, 7.76, 1.36], [2.09, 8.37, 1.25], [10.76, 9.79, 8.39], [7.48, 6.94, 1.23], [4.07, 3.58, 5.73], [8.2, 1.86, 1.72], [0.7, 4.02, 8.6], [2.77, 8.33, 9.67], [0.47, 3.33, 0.4], [6.94, 3.6, 3.8], [0.12, 6.79, 8.82], [6.33, 0.04, 8.02], [4.48, 6.4, 4.13], [6.2, 5.71, 6.6], [8.06, 9.6, 2.03], [5.52, 10.05, 3.13], [10.3, 8.05, 2.36], [3.12, 2.7, 0.37], [8.28, 7.81, 9.74], [6.67, 4.41, 0.91], [0.85, 1.1, 8.89], [2.01, 8.09, 6.82], [0.4, 10.13, 3.81], [8.32, 10.79, 9.99], [8.98, 6.6, 6.71], [0.78, 5.46, 5.82], [5.24, 8.74, 5.93], [9.66, 2.07, 4.07], [7.81, 9.02, 7.31], [8.78, 1.11, 7.15], [5.72, 9.96, 0.16], [2.76, 8.57, 4.34], [6.79, 3.07, 7.26], [1.45, 5.84, 2.67], [3.97, 0.23, 6.84], [3.55, 0.95, 4.28], [1.36, 10.55, 6.17], [8.9, 10.4, 5.27], [5.64, 1.84, 9.64], [0.99, 2.93, 2.99]]}}, "density": {"method": "The volume that VASP's r²SCAN+rVV10 gave after the learned potential's quench.", "known_error": "It was 4% from the measured density (root mean square) in 45 oxide glasses and dense films.", "g_per_cm3": 6.77}, "thermal_conductivity": {"method": "Calculated by the harmonic theory of Allen and Feldman, in r²SCAN+rVV10 without spin, by our plane-wave PAW DFT code. That relaxed the cell's atoms again at its volume, to 0.003 eV/Å, and found its force constants by perturbation theory, at 500 eV and Γ. They were interpolated to 4×4×4 wavevectors, with the long-ranged forces of the Born charges. A mode's diffusivity sums its couplings to the others by the heat flux, and we gave that sum's delta function a Gaussian's standard deviation of 1.1 meV, which is four spacings of the lower half of the modes. The modes have Bose–Einstein statistics, and the structure is frozen at every temperature. Anharmonicity, the long free paths of sound waves, any electrons' heat and a film's interfaces are left out.", "known_error": "It usually reads low, and it failed its check on films. For about 55 bulk oxide glasses at room temperature, it gave a median 0.8 of the measured value, and 0.65 to 1.1 for eight in ten. About a quarter of those were measured as diffusivities, which we multiplied by our own heat capacities. For 19 oxide and nitride films the median was 0.8 too, but that range was 0.5 to 1.6, and it predicted the changes between one laboratory's films no better than assuming none. In–Zn and In–Ga–Zn oxides read 0.45 to 0.75, and no oxide of Hf or Zr could be checked. Other temperatures are nearly unchecked, and the cold values can be much lower still, as Si₃N₄'s was at 100 K.", "at_300_k_w_per_m_k": 0.77, "along_x_y_and_z_at_300_k_w_per_m_k": [0.798, 0.776, 0.736], "by_temperature_w_per_m_k": {"100 K": 0.422, "150 K": 0.557, "200 K": 0.653, "250 K": 0.722, "300 K": 0.77, "400 K": 0.829, "500 K": 0.861, "600 K": 0.88}}, "dielectric_response": {"method": "Perturbation theory in r²SCAN+rVV10 by our DFT code, on a shifted 2×2×2 mesh, with the ions' part from the harmonic modes at Γ. One soft mode can dominate that part in a cell.", "known_error": "These weren't themselves checked against measurements. In 356 oxide cells both constants were a median 2% above those of a method in VASP, whose static constant erred by about 25% against measured oxides. That one was 1.6 to 1.8 times too high for five of nine films with much La or Zr, and only 0.4 to 0.6 of the four highest measured constants, those of Nb₂O₅, SrTa₂O₆, LaLuO₃ and a bismuth borate.", "electronic_dielectric_constant": 4.13, "static_dielectric_constant": 16.7, "mean_born_charges_e": {"Al": 2.86, "Hf": 4.65, "In": 3.25, "O": -2.16}}, "notes_on_the_results": {"remarks": ["2 of the 6 melts showed Bragg peaks at first, and ended amorphous only when cooled again, faster."]}, "run_times": ["r²SCAN+rVV10 relaxation, perturbation theory with a field and Allen–Feldman sums in our DFT code (100 atoms): 703 s on 16 vCPUs (AMD EPYC)."]}